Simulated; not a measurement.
{"formula": "CuGaSnS4", "space_group": "I-4", "property": "Mössbauer parameters", "of": {"nucleus": "119Sn"}, "method": {"name": "r²SCAN", "program": "dft", "known_error": "In our tests its isomer shifts missed 27 measured ones by 0.12 mm/s on average, and its splittings were typically a quarter off, and too large for tin(II)."}, "notes": ["The parameters are for atoms at rest. Velocities are for the γ ray of 23.87 keV. The splitting has the sign of eQVzz, for the excited level's tabulated quadrupole moment Q of −132 mb (Stone, IAEA, INDC(NDS)-0833, 2021).", "The isomer shift is against CaSnO₃ or SnO₂, from the density at the nucleus by a straight line that is fitted to the measured shifts of 27 sites. How well it ranks similar crystals hasn't been tested.", "Spin–orbit coupling is left out, which can move the gradients at and beside Sn. In our tests it moved some heavy elements' by next to nothing, and Bi's in Bi₂Se₃ by over half.", "The remaining notes are on the crystal's structure and ground state.", "r²SCAN puts Cu's and Ag's filled d levels too high, so such a compound's gap is typically 0.6 to 1.1 eV too narrow, and can close."], "structure": {"cell": {"a": 5.425, "c": 10.465}, "sites": [["Cu", "2a", 0, 0, 0], ["Ga", "2c", 0, 0.5, 0.25], ["Sn", "2b", 0, 0, 0.5], ["S", "8g", 0.2387, 0.2416, 0.8676]], "relaxed_in": "r²SCAN", "starting_structure": "a calculated one, made by putting other elements into a structure from the Materials Project or the Crystallography Open Database and relaxing it with the learned potential PET-OMat"}, "values": {"sites": {"Sn": {"isomer_shift_mm_per_s": 1.49, "quadrupole_splitting_mm_per_s": 0.03, "Vzz_1e21_V_per_m2": -0.31, "asymmetry": 0, "Vzz_axis": "along c"}}}, "ground_state": {"method": "r²SCAN", "program": "dft", "energy_above_hull_meV_per_atom": 32, "magnetic_order": "none"}, "notes_on_the_results": {"notes": ["By Löwdin's projections, Sn's valence shell holds 1.21 s and 1.92 p electrons, of which the p orbital along the axis of Vzz holds 0.64 electrons, and the two across it 0.64 each on average. These counts move charge from anions to cations, so they compare only between sites with like neighbours, and to about 0.03 electron. In our tests an imbalance of under 0.2 electron followed the gradient poorly. In a few test crystals an s electron was worth about +3.6 mm/s of shift, and a p electron −0.4."]}, "run_times": {"this_property": ["r²SCAN single point with electric field gradients (7 atoms, 245 k-points): 11 s on 4 vCPUs (AMD EPYC).", "r²SCAN single point (7 atoms, 245 k-points): 12 s on 4 vCPUs (AMD EPYC).", "Together these used 92 vCPU-seconds."]}}